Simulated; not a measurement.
{"formula": "V3CrRh", "space_group": "C2/m", "property": "electric field gradients and quadrupole couplings", "method": {"name": "r²SCAN", "program": "dft", "known_error": "In our tests on 74 crystals, none a known magnet or with a U, 83 quadrupole couplings lay typically 10% from the measured ones, but small ones can be far off, and in four salts with nearly degenerate d orbitals Fe's Mössbauer splittings were mostly 1.6 to 3 times too large."}, "notes": ["The gradients are for atoms at rest. Vzz is the tensor's principal value of largest size. A coupling is the size of eQVzz/h, for the isotope's tabulated quadrupole moment Q (Stone, IAEA, INDC(NDS)-0833, 2021). A site's number counts its element's sites in the structure's order.", "The gradients are those of the magnetic state, whose order, uneven filling of the orbitals or slight distortion can give a site a gradient or an asymmetry that the structure's symmetry forbids. Where it makes a site's atoms differ, the largest is given. An NQR line leaves out the hyperfine field of that order, which would split it.", "The remaining notes are on the crystal's structure and ground state.", "r²SCAN puts the magnetic metals Cr, Fe and Co too low in energy beside many of their compounds, so one that has been made can seem unstable, most of all where that element is among its competing phases.", "r²SCAN can give a metal moments that are too large, or that the real one lacks, and can choose the wrong order."], "caution": "Some of these results are doubtful; see the notes after them.", "structure": {"cell": {"a": 12.551, "b": 4.13, "c": 5.289, "beta": 106.91}, "sites": [["V", "4i", 0.2042, 0, 0.3017], ["V", "4i", 0.3973, 0, 0.1067], ["V", "4i", 0.3997, 0, 0.6055], ["Cr", "4i", 0.2052, 0, 0.8047], ["Rh", "2a", 0, 0, 0], ["Rh", "2c", 0, 0, 0.5]], "relaxed_in": "r²SCAN", "starting_structure": "a calculated one from the Alexandria database"}, "values": {"sites": {"V1": {"Vzz_1e21_V_per_m2": 1.69, "asymmetry": 0.43, "Vzz_axis": "at 56° to its shortest bond (to Cr)", "isotope": "51V", "quadrupole_coupling_size_MHz": 2.12, "highest_NQR_line_MHz": 0.446}, "V2": {"Vzz_1e21_V_per_m2": -1.75, "asymmetry": 0.45, "Vzz_axis": "at 53° to its shortest bond (to Cr)", "isotope": "51V", "quadrupole_coupling_size_MHz": 2.2, "highest_NQR_line_MHz": 0.461}, "V3": {"Vzz_1e21_V_per_m2": -2.06, "asymmetry": 0.54, "Vzz_axis": "at 63° to its shortest bond (to V)", "isotope": "51V", "quadrupole_coupling_size_MHz": 2.59, "highest_NQR_line_MHz": 0.538}, "Cr": {"Vzz_1e21_V_per_m2": 1.94, "asymmetry": 0.19, "isotope": "53Cr", "quadrupole_coupling_size_MHz": 7.03, "highest_NQR_line_MHz": 3.54}, "Rh1": {"Vzz_1e21_V_per_m2": -7.13, "asymmetry": 0.56}, "Rh2": {"Vzz_1e21_V_per_m2": -6.76, "asymmetry": 0.05}}}, "ground_state": {"method": "r²SCAN", "program": "dft", "energy_above_hull_meV_per_atom": 133, "magnetic_order": "ferrimagnetic", "kind_of_order_is_decided_in_this_method": false}, "notes_on_the_results": {"notes": ["By Löwdin's projections, V1's d orbitals hold 3.95 electrons, and dxy + dx²−y² − (dxz + dyz)/2 − dz² is 0.00, with z along the axis of Vzz; V2's d orbitals hold 3.93 electrons, and dxy + dx²−y² − (dxz + dyz)/2 − dz² is −0.03, with z along the axis of Vzz; V3's d orbitals hold 3.99 electrons, and dxy + dx²−y² − (dxz + dyz)/2 − dz² is −0.03, with z along the axis of Vzz. These counts move charge from anions to cations, so they compare only between sites with like neighbours, and to about 0.03 electron. A positive imbalance makes Vzz more positive, but uneven p orbitals, which aren't counted, often outweigh it.", "At Cr, Rh1 and Rh2, a coarser mesh of k-points may change the gradient by up to a quarter, or by 0.04 × 10²¹ V/m² where it is small.", "The remaining notes are on the crystal's structure and ground state.", "The magnetic order is undecided, since the lowest states are too close to rank with confidence."]}, "run_times": {"this_property": ["r²SCAN single point with electric field gradients, 2 runs (10 atoms, spin-polarised): 2.0 min (1,500 k-points) and 4.5 min (3,120 k-points) on 16 vCPUs (AMD EPYC).", "r²SCAN single point (10 atoms, 768 k-points, spin-polarised): 77 s on 16 vCPUs (AMD EPYC).", "Together these used 2.1 vCPU-hours."]}}